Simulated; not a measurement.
{"formula": "ThPd6Hg", "space_group": "P4/mmm", "property": "optical response and colour of a metal", "method": {"name": "r²SCAN", "program": "dft", "known_error": "In our tests on 21 metals, its reflectance near 633 nm missed the measured one by 4 percentage points in the median, but by 19 to 28 in copper, TiN and AuAl₂, and in an earlier test by 38 in VN."}, "notes": ["The spectrum is that of independent particles, without local fields or spin–orbit coupling. The free electrons' damping isn't calculated, but taken as 0.1 eV. The transitions between bands are smeared by 0.1 eV, and their lifetimes, which would smooth peaks and dips, are left out.", "A reflectance is a flat surface's at normal incidence, and the colour is that of its mirror reflection in daylight. They and ε are means over polarisations. The film is free-standing and has that mean ε, and the sunlight is AM1.5G. The sphere is far smaller than the wavelength, and a value for a range is a mean over photon energy. The dip is the lowest clear local minimum from 390 to 750 nm, and its place is only rough.", "The lowest plasmon is taken as the first energy at which ε₁ rises through zero with an ε₂ under 2, or under 5 if that zero is sharp. The strongest peak of energy loss can lie far higher. Over 8 eV ε₁ often grazes zero, so the plasmon can be many eV wide, and another zero could have counted. Its energy hasn't been tested against measurement."], "structure": {"cell": {"a": 4.144, "c": 8.068}, "sites": [["Th", "1a", 0, 0, 0], ["Pd", "1c", 0.5, 0.5, 0], ["Pd", "1d", 0.5, 0.5, 0.5], ["Pd", "4i", 0, 0.5, 0.2543], ["Hg", "1b", 0, 0, 0.5]], "relaxed_in": "r²SCAN", "starting_structure": "a calculated one from the Alexandria database"}, "values": {"unscreened_plasma_energy_of_free_electrons_eV": 3.95, "least_unscreened_plasma_energy_over_polarisations_eV": 3.21, "polarisation_of_plasmon_and_onset": "across c", "lowest_plasmon_eV": 10.42, "interband_onset_eV": null, "reflectance_percent": {"450 nm": 55, "550 nm": 50, "633 nm": 46, "650 nm": 45}, "permittivity_at_633_nm": {"ε1": 12, "ε2": 17}, "dip_in_reflectance": {"wavelength_nm": 690, "reflectance_percent": 43}, "interband_ε2": {"0.5 eV": 24, "0.75 eV": 22, "1 eV": 22, "1.25 eV": 26, "1.5 eV": 20, "2 eV": 18, "3 eV": 17, "5 eV": 7.9}, "colour_CIELAB": {"L*": 76, "a*": -2, "b*": -5, "C*": 6}, "sunlight_absorbed_by_an_opaque_piece_percent": 47, "daylight_through_a_10_nm_film_percent": 20, "width_of_hyperbolic_range_eV": 0.0, "absorption_of_a_small_sphere_in_water_um2_per_um3": {"400 to 700 nm": 11, "700 to 1350 nm": 5.9}, "mean_interband_ε2_from_800_to_2500_nm": 23}, "ground_state": {"method": "r²SCAN", "program": "dft", "energy_above_hull_meV_per_atom": 0, "magnetic_order": "none"}, "notes_on_the_results": {"notes": ["The free electrons' plasma energy is 3.95 eV (4.3 across c and 3.2 along c). The plasmon is given for light polarised across c, where the crystal conducts best. That polarisation's ε₁ first rises through zero at 0.99 eV, but with an ε₂ of 19 that is too damped to count as a plasmon. The lowest zero that is sharp, or has little loss, is the plasmon at 10.42 eV.", "Up to 8 eV, the mean ε₂ of the transitions between bands has local peaks of 26 at 1.3 eV and 26 at 2.5 eV. For light polarised across c, the ε₂ of the transitions between bands is already over 1 at 0.3 eV, the lowest energy that is looked at, so no onset is given. A clear window, in which it stays under 1 just above the plasmon, is looked for only where the plasmon lies under 5 eV.", "Between 0.5 and 5 eV, a small sphere of it in water absorbs with its most prominent peak at 3.86 eV, where its cross-section for each volume is 40 μm² per μm³ and ε is −0.40 + 9.1i for the polarisation that absorbs most. By 5 eV that cross-section has risen further, to 58. The sphere's plasmon needs ε₁ near −3.5 and a small ε₂.", "From 0.51 eV to 0.99 eV, ε₁ is negative for one polarisation and positive for another, and that is the widest of several such stretches. But to count as hyperbolic it has to be larger in size than ε₂ in both, and no such range is 0.05 eV wide. Within that stretch it comes nearest at 0.65 eV, where ε is −22 + 30i across c and 17 + 24i along c."]}, "run_times": {"this_property": ["r²SCAN single point with independent-particle optics (8 atoms, 432 k-points, 155 bands, k·p interpolation between the k-points): 2.8 min on 4 vCPUs (Intel Xeon)."]}}